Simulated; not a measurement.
{"subject": "Diffusion of one W adatom on bare wurtzite ZnO(10-10)", "series": ["Adatoms on bare wurtzite ZnO(10-10), in which the adatom changes", "W adatoms on bare faces of compounds and semiconductors, in which the substrate changes"], "substrate": "The cell has Zn₆₄O₆₄ and one adatom, in 12.90 × 10.39 Å at 90°, and is 24.8 Å high. The slab was cut from the bulk crystal, with 4 bilayers, of which the lowest 2 are held. Its back is bare. Its lattice constants are r²SCAN+rVV10's. The clean slab was relaxed in each semilocal method, also from one random shake, which found nothing lower by over 0.02 eV.", "method": {"r²SCAN+rVV10": "Plane-wave PAW in the DFT code, with a cutoff of 570 eV (the middle of a smooth one), 2 × 2 k-points shifted off Γ, Gaussian smearing of 0.01 eV extrapolated to zero, and a dipole correction. Spin is collinear, with a free moment. Each site and saddle is converged to 0.03 eV/Å on DFT's own forces, and each saddle's DFT curvature along its path is negative or nearly zero, unless a doubt says otherwise. Forces had an SCF tolerance of 1e-6 eV an atom, which is looser than the default. Each energy had the default, and the program's search for lower electronic states.", "rev-vdW-DF2": "Converged in the same way in the same cell, with a cutoff of 510 eV. r²SCAN+rVV10's points didn't give its barriers, so it had a search of its own, from those paths.", "PBEsol": "Converged in the same way in the same cell, with a cutoff of 510 eV. r²SCAN+rVV10's points didn't give its barriers, so it had a search of its own, from those paths.", "HSE06+D3(BJ)": "Single points on r²SCAN+rVV10's structures, at 510 eV, with the search for lower electronic states. D3 has its published weights, under which its coefficients can jump along a path, so the barriers are HSE06's without it. Only each route's highest saddle was repeated.", "search": "The learned potential PET-MAD-S v1.6.0, corrected to this case's 124 r²SCAN+rVV10 points, proposed the structures. From 18 unlike places it found 3 sites and traced 9 paths between sites. Exchange with the surface's atoms isn't covered. Every energy here is DFT's, but which sites a saddle joins, and the stability of each point in other directions, rest on that corrected potential. Further rounds let routes stop at minima beneath the surface that lie above the lowest site, but DFT converged no lower route, so the sites and routes are the earlier rounds'.", "left_out": "The energies have no zero-point or thermal part, and no spin–orbit coupling. The cell is neutral, and the surface has no defects but those named."}, "known_errors": ["Against 87 measured barriers on flat faces, mostly of metals, r²SCAN+rVV10's median error is 26% (0.08 eV), more often too high than too low, which misses our mark of 20%. Between cases that share an adatom or a substrate and differ by over 0.1 eV, it has the right order in 169 of 186 pairs, with a mean error of 47% of the mean difference. The measurements have errors too, and those of different laboratories sometimes differ severalfold. Only 9 of them aren't on metals (Ge(001), Si(001), TiO2(110), graphene), and there the median error is 31% (0.09 eV), or 26% in PBEsol.", "Against 26 measured adsorption energies of metal atoms, nearly all on metals, r²SCAN+rVV10's median error is 26% (0.53 eV; always guessing the measured median gives 15%), and it binds too strongly in 21. That misses our mark of 10%.", "A harder search from other starts, begun on another potential, was made for 19 random cases of this sort (4 slower ones, on the less symmetric faces above all, had not ended, and may do worse). It changed 1 of 18 barriers by over 0.03 eV (+0.12 eV), and 3 more had a value in only one of the searches. Rearranged structures are only met by chance, and it met one over 0.1 eV below the usual search's lowest in 4 of those cases. In one its lowest site was 0.1 eV (3%) lower.", "Thicker or wider slabs of this sort weren't tried with an adatom."], "meanings": "An adsorption energy is from the clean slab and the free atom, and is negative where the atom binds. A barrier for hopping is the highest saddle on the lowest route that was found from the adatom's lowest site to a copy of it, less that site's energy. A structure counts as rearranged, and not as a site, if an atom of the slab has left its place, or if the adatom lies over 2 Å below where it would touch the slab from above (by covalent radii).", "doubts": ["Some of these results are doubtful; see the notes after them."], "energies_eV": {"barrier for hopping, in the easiest direction": {"r²SCAN+rVV10": 0.414, "rev-vdW-DF2": 0.713, "HSE06": 0.221}, "barrier for hopping, in any other direction": {"r²SCAN+rVV10": 2.199, "rev-vdW-DF2": 2.863, "HSE06": 1.855}, "adsorption energy": {"r²SCAN+rVV10": -3.218, "rev-vdW-DF2": -3.886, "HSE06+D3(BJ)": -2.914}, "adsorption energy in the rearranged structure": {"r²SCAN+rVV10": -5.66}}, "not_found": ["The barrier for hopping in the easiest direction isn't given in PBEsol, as PBEsol's lowest route runs below the site from which it starts, by 0.47 eV on the corrected potential, so the atom may be trapped on the way. That route's top lies 0.79 eV above the site.", "PBEsol has no barrier for hopping in any other direction, as the paths that were tried lead down into a rearranged structure.", "The adsorption energy isn't given in PBEsol. Near r²SCAN+rVV10's site it converged to -5.82 eV, in a structure that its search didn't count as a site, and the lowest one that it did count has -3.88 eV."], "agreement_between_methods": ["The barrier for hopping spans 0.492 eV among these 3 methods, or 109% of their mean size.", "The adsorption energy spans 0.972 eV among these 3 methods, or 29% of their mean size.", "They agree on the sign of each energy that more than one of them gives."], "routes_in_r²SCAN+rVV10": {"barrier for hopping, in the easiest direction": "The route runs along [1-210]. On the corrected potential the route has 3 moves, of 1.5, 1.5 and 0.4 Å, and advances by (-3.2, 0.0) Å.", "barrier for hopping, in any other direction": "The route runs across [1-210]. On the corrected potential the route has 3 moves, of 1.5, 3.4 and 1.8 Å, and advances by (0.0, -5.2) Å."}, "sites_and_saddles_in_r²SCAN+rVV10": {"lowest site": {"nearest_neighbours_A": "1 O at 1.87, 1 O at 1.95, 1 Zn at 2.58, 1 Zn at 2.67", "height_over_the_clean_slab's_outermost_atom_A": 1.24, "most_displaced_atom_of_the_slab": "Zn, by 0.68 Å", "adatom's_Bader_charge_e": 0.99, "adatom's_Hirshfeld_moment_muB": 2.57, "cell's_moment_muB": 4.0, "highest_filled_and_lowest_empty_level_at_the_sampled_k_points_from_the_vacuum_eV": {"HSE06+D3(BJ)": [-3.54, -3.39]}, "atoms_around_the_adatom_A": "W 0.00 0.00 0.00; O -1.33 0.85 -1.00; O 1.63 0.23 -1.04; Zn -1.29 -1.96 -1.07; Zn 0.20 1.11 -2.42; Zn 1.71 -1.78 -1.43; O 0.16 -2.38 -2.35; O 0.25 2.99 -2.21; Zn -3.07 0.92 -2.03; Zn 3.42 0.88 -2.03; O 0.20 0.25 -4.08"}, "saddle of the hop in the easiest direction": {"energy_over_the_lowest_site_eV": 0.414, "nearest_neighbours_A": "1 O at 1.88, 1 O at 2.43, 1 Zn at 2.56", "height_over_the_clean_slab's_outermost_atom_A": 1.36, "most_displaced_atom_of_the_slab": "Zn, by 1.24 Å, with its neighbours 1 O at 2.06, 1 O at 2.11, 1 O at 2.17, 1 W at 2.56 Å", "adatom's_Bader_charge_e": 0.78, "adatom's_Hirshfeld_moment_muB": 3.28, "cell's_moment_muB": 4.0, "highest_filled_and_lowest_empty_level_at_the_sampled_k_points_from_the_vacuum_eV": {"r²SCAN+rVV10": [-4.27, -4.06], "HSE06+D3(BJ)": [-4.48, -3.77]}, "adatom's_rough_share_of_the_motion_along_the_path": 0.57, "atoms_around_the_adatom_A": "W 0.00 0.00 0.00; O -0.92 1.14 -1.17; O 1.95 0.70 -1.27; Zn -1.00 -2.13 -1.02; Zn 2.03 -1.23 -1.52; Zn 0.58 1.47 -2.43; O 0.54 -1.98 -2.46; Zn -2.63 1.32 -2.13; O -2.64 -1.94 -2.25; O 0.53 3.42 -2.35"}, "saddle of the hop in another direction": {"energy_over_the_lowest_site_eV": 2.199, "nearest_neighbours_A": "2 Zn at 2.81", "height_over_the_clean_slab's_outermost_atom_A": 2.05, "most_displaced_atom_of_the_slab": "Zn, by 0.13 Å", "adatom's_Bader_charge_e": 0.23, "adatom's_Hirshfeld_moment_muB": 5.26, "cell's_moment_muB": 6.0, "highest_filled_and_lowest_empty_level_at_the_sampled_k_points_from_the_vacuum_eV": {"r²SCAN+rVV10": [-4.92, -3.92], "HSE06+D3(BJ)": [-5.37, -3.58]}, "adatom's_rough_share_of_the_motion_along_the_path": 0.95, "atoms_around_the_adatom_A": "W 0.00 0.00 0.00; Zn -1.60 0.34 -2.29; Zn 1.60 0.34 -2.28; O 0.00 -0.43 -3.08; O -1.60 2.19 -2.05; O 1.61 2.18 -2.05; Zn 0.00 -2.39 -2.88; O -1.60 -3.00 -2.04; O 1.61 -3.00 -2.04; Zn 0.00 2.79 -2.88"}, "other site 1": {"energy_over_the_lowest_site_eV": 0.319, "nearest_neighbours_A": "1 O at 1.87, 1 Zn at 2.55", "height_over_the_clean_slab's_outermost_atom_A": 1.66, "most_displaced_atom_of_the_slab": "Zn, by 1.29 Å, with its neighbours 2 O at 2.08, 1 O at 2.13, 1 W at 2.55 Å", "adatom's_Bader_charge_e": 0.62, "adatom's_Hirshfeld_moment_muB": 3.68, "cell's_moment_muB": 4.0, "highest_filled_and_lowest_empty_level_at_the_sampled_k_points_from_the_vacuum_eV": {"r²SCAN+rVV10": [-4.42, -4.03]}, "atoms_around_the_adatom_A": "W 0.00 0.00 0.00; O -0.01 1.24 -1.40; Zn -0.01 -2.18 -1.32; Zn 1.62 1.39 -2.51; Zn -1.63 1.39 -2.51; O 1.60 -1.95 -2.63; O -1.61 -1.95 -2.63; O 3.18 0.75 -1.64; O -3.20 0.74 -1.64; Zn 3.12 -1.09 -1.93; Zn -3.14 -1.09 -1.93"}, "rearranged structure": {"energy_over_the_lowest_site_eV": -2.443, "nearest_neighbours_A": "1 O at 1.69, 2 O at 1.92", "height_over_the_clean_slab's_outermost_atom_A": 1.02, "most_displaced_atom_of_the_slab": "O, by 4.15 Å, with its neighbours 1 W at 1.69 Å", "adatom's_Bader_charge_e": 2.0, "adatom's_Hirshfeld_moment_muB": 0.0, "highest_filled_and_lowest_empty_level_at_the_sampled_k_points_from_the_vacuum_eV": {"r²SCAN+rVV10": [-5.21, -4.5]}, "atoms_around_the_adatom_A": "W 0.00 0.00 0.00; O 0.00 0.04 1.69; O 1.40 0.94 -0.92; O -1.40 0.94 -0.92; Zn -1.48 -1.96 -0.82; Zn 1.48 -1.96 -0.82; Zn 0.00 1.68 -2.18; Zn -3.12 1.35 -1.77; Zn 3.12 1.35 -1.77; O 0.00 0.66 -3.78; Zn 0.00 -1.36 -3.59; O 0.00 3.58 -2.00; Zn 0.00 -3.44 -2.30; O -3.21 -1.84 -1.90; O 3.21 -1.84 -1.91"}}, "in_the_other_searches": {"rev-vdW-DF2": {"lowest site": {"nearest_neighbours_A": "1 O at 1.85, 1 O at 1.86, 1 Zn at 2.67, 2 Zn at 2.70", "size_of_the_adatom's_moment_muB": 2.24}, "saddle of the easiest hop": {"nearest_neighbours_A": "1 O at 1.85, 1 Zn at 2.56", "size_of_the_adatom's_moment_muB": 3.19}}, "PBEsol": {"lowest site": {"nearest_neighbours_A": "2 O at 1.85, 1 Zn at 2.62, 2 Zn at 2.65", "size_of_the_adatom's_moment_muB": 2.21}, "saddle of the easiest hop": {"nearest_neighbours_A": "1 O at 1.83, 1 Zn at 2.53", "size_of_the_adatom's_moment_muB": 3.42}}}, "clean_surface": {"band_edges_on_a_Γ_centred_2x2_mesh_from_the_vacuum_eV": {"r²SCAN+rVV10": [-5.91, -4.65], "HSE06+D3(BJ)": [-6.7, -4.17]}, "the_same_at_the_k_points_of_the_adatom's_runs,_which_can_miss_the_edges": {"r²SCAN+rVV10": [-6.07, -4.2], "HSE06+D3(BJ)": [-6.86, -3.74]}}, "free_atom": {"moment_muB": {"r²SCAN+rVV10": 6.0, "rev-vdW-DF2": 6.0, "PBEsol": 6.0, "HSE06+D3(BJ)": 6.0}, "note": "Each is that method's lowest state, while the real atom has 4 unpaired electrons (by ASE's table)."}, "notes_on_the_results": {"doubts": ["r²SCAN+rVV10 converged on a lower minimum than the one given, which the search's last paths don't include, so it may have missed a lower site.", "rev-vdW-DF2 converged on a lower minimum than the one given, which the search's last paths don't include, so it may have missed a lower site.", "PBEsol converged on a lower minimum than the one given, which the search's last paths don't include, so it may have missed a lower site.", "The search met a structure in which the atom has gone beneath the surface, or displaced or reacted with its atoms, and which is 2.44 eV lower in r²SCAN+rVV10, 2.82 eV lower in rev-vdW-DF2 and 2.93 eV lower in PBEsol. So any barriers are those of a metastable adatom, and the barrier to that structure, which wasn't calculated, may be lower.", "In r²SCAN+rVV10, rev-vdW-DF2 and PBEsol a path between sites that is lower than the hop leads down into a rearranged structure, on the corrected potential. It wasn't counted as a hop, so the atom may well sink or react before it hops, and no rates are given.", "In r²SCAN+rVV10 the lowest site has partly filled or nearly touching levels, so the energy and moment there may depend on the cell and the k-mesh, and no polaron was sought.", "For the lowest site, the program warned in HSE06+D3(BJ) that the gap may close between the k-points.", "In r²SCAN+rVV10, rev-vdW-DF2 and HSE06+D3(BJ) the spin differs between a site and its saddle. The barrier assumes that it changes freely, and a crossing of the two states elsewhere on the path could lie higher."]}, "run_times": ["r²SCAN+rVV10 relaxation of a clean slab (128 atoms): 177 s on 16 vCPUs (AMD EPYC).", "search for sites and paths on the learned potential PET-MAD-S v1.6.0 (129 atoms): 926 s on 16 vCPUs (AMD EPYC).", "r²SCAN+rVV10 single points that steer the search in the DFT code, 10 runs (129 atoms): 200 to 1,767 s each on 16 vCPUs (AMD EPYC, AMD EPYC 9755, Intel Xeon, Intel Xeon Platinum 8488C).", "search for sites and paths on the learned potential PET-MAD-S v1.6.0, corrected to the DFT points so far, 23 runs (129 atoms): 462 to 3,439 s each on 16 vCPUs (AMD EPYC, Intel Xeon).", "r²SCAN+rVV10 points that settle a minimum, and its search for lower states, in the DFT code, 7 runs (129 atoms): 668 to 3,010 s each on 16 vCPUs (AMD EPYC, Intel Xeon).", "r²SCAN+rVV10 points that settle a saddle, and its search for lower states, in the DFT code, 6 runs (129 atoms): 689 to 3,578 s each on 16 vCPUs (AMD EPYC, Intel Xeon).", "r²SCAN+rVV10 single points that steer the search in the DFT code (129 atoms): 19 s on one H100.", "r²SCAN+rVV10 points that settle a minimum, and its search for lower states, in the DFT code, 2 runs (129 atoms): 150 to 186 s each on one H100.", "r²SCAN+rVV10 single point of a clean slab, with the search for lower states, in the DFT code (128 atoms): 124 s on 16 vCPUs (AMD EPYC).", "r²SCAN+rVV10 states of a free atom in the DFT code (1 atoms): 43 s on 8 vCPUs (AMD EPYC).", "r²SCAN+rVV10 single point of a clean slab, for its band edges, in the DFT code (128 atoms): 7 s on one H200.", "r²SCAN+rVV10 single points for the adatom's vibrations in the DFT code, 3 runs (129 atoms): 35 to 46 s each on one H100.", "rev-vdW-DF2 relaxation of a clean slab, 2 runs (128 atoms): 33 to 136 s each on 16 vCPUs (AMD EPYC).", "rev-vdW-DF2 single point of a clean slab, with the search for lower states, in the DFT code (128 atoms): 88 s on 16 vCPUs (AMD EPYC).", "rev-vdW-DF2 states of a free atom in the DFT code (1 atoms): 27 s on 8 vCPUs (AMD EPYC).", "rev-vdW-DF2 points that settle a minimum, and its search for lower states, in the DFT code, 5 runs (129 atoms): 54 to 136 s each on one H100.", "rev-vdW-DF2 points that settle a saddle, and its search for lower states, in the DFT code, 3 runs (129 atoms): 37 to 79 s each on one H100.", "rev-vdW-DF2 single points that steer the search in the DFT code, 6 runs (129 atoms): 15 to 23 s each on one H100.", "PBEsol relaxation of a clean slab, 2 runs (128 atoms): 18 to 107 s each on 16 vCPUs (AMD EPYC).", "PBEsol single point of a clean slab, with the search for lower states, in the DFT code (128 atoms): 101 s on 16 vCPUs (AMD EPYC).", "PBEsol states of a free atom in the DFT code (1 atoms): 14 s on 8 vCPUs (AMD EPYC).", "PBEsol points that settle a minimum, and its search for lower states, in the DFT code, 11 runs (129 atoms): 45 to 137 s each on one H100.", "PBEsol points that settle a saddle, and its search for lower states, in the DFT code, 5 runs (129 atoms): 39 to 69 s each on one H100.", "PBEsol single points that steer the search in the DFT code, 8 runs (129 atoms): 17 to 21 s each on one H100.", "HSE06+D3(BJ) single point of a clean slab, with the search for lower states, in the DFT code (128 atoms): 51 s on one H200.", "HSE06+D3(BJ) states of a free atom in the DFT code (1 atoms): 36 s on 8 vCPUs (AMD EPYC).", "HSE06+D3(BJ) single point of a clean slab, for its band edges, in the DFT code (128 atoms): 11 s on one H200.", "HSE06+D3(BJ) single points, with the search for lower states, in the DFT code (129 atoms): 252 s on one H100."]}